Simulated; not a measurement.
{"formula": "Fe2WAl", "space_group": "P4/mmm", "property": "altermagnetism and spin splitting", "method": {"name": "r²SCAN", "program": "dft", "known_error": "Its classing of a given order agreed with a second analysis for all 137 antiferromagnets in our tests, so it is as sure as the calculated order and structure."}, "notes": ["In the calculated order, spins are opposed in all of the Fe–Fe pairs at 2.94 Å and in none at 2.96 Å. The real crystal's pattern can be another.", "The values leave out spin–orbit coupling.", "The remaining notes are on the crystal's structure and ground state.", "r²SCAN puts the magnetic metals Cr, Fe and Co too low in energy beside many of their compounds, so one that has been made can seem unstable, most of all where that element is among its competing phases.", "r²SCAN can give a metal moments that are too large, or that the real one lacks, and can choose the wrong order."], "caution": "The crystal's structure or ground state is in some doubt; see the notes after the results.", "values": {"is_altermagnet": false, "largest_spin_moment_within_a_sphere_μB": 2.13}, "structure": {"cell": {"a": 2.937, "c": 6.037}, "sites": [["Fe", "2g", 0, 0, 0.2547], ["W", "1c", 0.5, 0.5, 0], ["Al", "1d", 0.5, 0.5, 0.5]], "relaxed_in": "r²SCAN", "starting_structure": "a calculated one from the Open Quantum Materials Database"}, "ground_state": {"method": "r²SCAN", "program": "dft", "energy_above_hull_meV_per_atom": 134, "magnetic_order": "antiferromagnetic"}, "notes_on_the_results": {"notes": ["It isn't an altermagnet, since a translation takes one spin's atoms to the other's, which makes the two spins' bands the same at every k-point. None of the orders that were searched is one.", "The remaining notes are on the crystal's structure and ground state.", "Another structure of this formula, one from the Materials Project in space group Fm-3m, lies 70 meV per atom below the crystal."]}}